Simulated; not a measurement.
{"formula": "SrZnOSe", "space_group": "Pnma", "property": "elastic stiffness", "method": {"name": "r²SCAN, from the stresses under strains of about 1% with the atoms relaxed, at 0 K", "program": "dft", "known_error": "In our tests of r²SCAN on semiconductors and insulators without moments, the bulk modulus was typically 6% from the measured one (167 crystals), and the shear modulus 4%, mostly too high (57)."}, "notes": ["The constants are the independent ones, in Voigt's notation, with x along a and y in the plane of a and b.", "The first three moduli are a polycrystal's, as Hill's means of Reuss's and Voigt's bounds, and they give the sound speeds and the Debye temperature. The hydrostatic bulk modulus is a single crystal's, in the limit of zero pressure. The minimum conductivity is Cahill's estimate of what vibrations alone would carry in the same solid fully disordered, at high temperature, and isn't the crystal's.", "An elastically stable crystal can still have unstable vibrations.", "The remaining notes are on the crystal's structure and ground state.", "The gap in r²SCAN is typically 20 to 30% too narrow, by our tests."], "caution": "The crystal's structure or ground state is in some doubt; see the notes after the results.", "values": {"bulk_modulus_GPa": 61.9, "shear_modulus_GPa": 29.2, "young_modulus_GPa": 75.6, "poisson_ratio": 0.3, "elastically_stable": true, "elastic_constants_GPa": {"C11": 146, "C12": 23.3, "C13": 34.0, "C22": 111, "C23": 53.2, "C33": 82.6, "C44": 38.4, "C55": 25.3, "C66": 18.3}, "density_g_per_cm3": 4.9, "hydrostatic_bulk_modulus_GPa": 61.4, "bulk_modulus_bounds_GPa": [61.4, 62.3], "shear_modulus_bounds_GPa": [26.6, 31.7], "universal_anisotropy_index": 0.97, "bulk_over_shear_modulus": 2.12, "young_moduli_along_x_y_z_GPa": [132, 76.8, 53.4], "linear_compressibilities_along_x_y_z_per_TPa": [4.4, 4.55, 7.37], "longitudinal_sound_speed_km_per_s": 4.54, "transverse_sound_speed_km_per_s": 2.44, "mean_sound_speed_km_per_s": 2.72, "debye_temperature_K": 294, "minimum_lattice_thermal_conductivity_W_per_m_K": 0.69}, "structure": {"cell": {"a": 6.13, "b": 4.053, "c": 13.537}, "sites": [["Sr", "4c", 0.2424, 0.25, 0.1017], ["Zn", "4c", 0.161, 0.25, 0.8108], ["O", "4c", 0.3392, 0.25, 0.6934], ["Se", "4c", 0.2423, 0.25, 0.413]], "relaxed_in": "r²SCAN", "starting_structure": "a calculated one from the Open Quantum Materials Database"}, "ground_state": {"method": "r²SCAN", "program": "dft", "energy_above_hull_meV_per_atom": 21, "magnetic_order": "none"}, "notes_on_the_results": {"notes": ["The remaining notes are on the crystal's structure and ground state.", "Another structure of this formula, one from OQMD in space group P6_3mc, lies 21 meV per atom below the crystal."]}, "run_times": {"this_property": ["r²SCAN relaxation in a fixed cell for the elastic constants, 7 runs (16 atoms, 64 k-points): from 10 s (4 steps) to 24 s (5 steps) on 16 vCPUs, summing to 1.7 min."]}}